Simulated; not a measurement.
{"series": "CH2C(CH2)NH2*, on the clean faces of conductors", "what_changes": "the face", "about": "These values are gathered from the members' own records, and the series may have further members that aren't given here. A pair of members is compared in the methods that have both. The methods disagree on it if two put it in opposite orders, each by more than any stated margin, and it's otherwise too close to tell if one is within that margin. Signs are counted likewise. A percentage is null where the mean size is within the margin. Agreement between methods doesn't show that they're right.", "quantities": [{"quantity": "the energy of 3 CH4(g) + NH3(g) → CH2C(CH2)NH2* + 4.5 H2(g), in eV", "methods_and_checks": ["Plane-wave PAW DFT. rev-vdW-DF2 made the structures and vibrations, from starts that learned potentials proposed, and r²SCAN+rVV10, optB88-vdW and RPBE are single points on those structures. optB88-vdW is close kin to rev-vdW-DF2, so their agreement shows little, and RPBE has no dispersion, so it binds large fragments too weakly. A star marks what is adsorbed. Each fragment is alone in its cell on a clean face, where a film that grows is crowded and rough. Energies are electronic, with no zero-point energy unless they say so. Against 9 binding energies of H, O and small molecules on Ru, Rh and Ir, derived from measurements, the mean absolute error was 0.33 eV (29% of the mean size) in rev-vdW-DF2, 0.49 (43%) in r²SCAN+rVV10, 0.33 (29%) in optB88-vdW and 0.29 (25%) in RPBE. In rev-vdW-DF2, all of them were too strong. RPBE's error is mostly that of NH₃ and two alkanes, which it binds too weakly or not at all. In rev-vdW-DF2, 7 differences between them of over 0.2 eV (0.61 on average) were 25% off, and 100% had the right sign. So rev-vdW-DF2 missed our pass mark (0.2 eV and 25%, with differences under 50% off and 85% right in sign). Trends between faces are barely tested. No measured case had a halogen, a precursor or a large ligand, or was on Mo or a compound."], "members": [{"member": "CoSi₂(111)", "rev-vdW-DF2": 2.3, "r²SCAN+rVV10": 2.44, "optB88-vdW": 2.3, "RPBE": 3.66}, {"member": "Cu(111)", "rev-vdW-DF2": 2.97, "r²SCAN+rVV10": 3.04, "optB88-vdW": 2.93, "RPBE": 4.56}, {"member": "NiAl(100)", "rev-vdW-DF2": 1.37, "r²SCAN+rVV10": 1.63, "optB88-vdW": 1.29, "RPBE": 2.59}, {"member": "NiSi(010)", "rev-vdW-DF2": 1.54, "r²SCAN+rVV10": 1.6, "optB88-vdW": 1.54, "RPBE": 3.0}, {"member": "NiSi₂(111)", "rev-vdW-DF2": 2.12, "r²SCAN+rVV10": 2.31, "optB88-vdW": 2.08, "RPBE": 3.39}, {"member": "β-Mo₂N(001)", "note": "It had the program's warning on its electronic state: density in vacuum.", "rev-vdW-DF2": 1.1, "r²SCAN+rVV10": 1.34, "optB88-vdW": 1.14, "RPBE": 3.01}, {"member": "δ-Ni₂Si(100)", "rev-vdW-DF2": 1.87, "r²SCAN+rVV10": 2.09, "optB88-vdW": 1.9, "RPBE": 3.34}, {"member": "η₂-CuAl(001)", "rev-vdW-DF2": 1.75, "r²SCAN+rVV10": 2.05, "optB88-vdW": 1.63, "RPBE": 2.98}, {"member": "θ-CuAl₂(001)", "rev-vdW-DF2": 2.16, "r²SCAN+rVV10": 2.5, "optB88-vdW": 2.07, "RPBE": 3.26}], "agreement": {"margin": 0.05, "all methods but RPBE": {"on_each_member's_sign": {"agree": 9, "disagree": 0}, "on_each_pair's_order": {"agree": 32, "disagree": 1, "too_close_to_tell": 3}}, "all methods": {"on_each_member's_sign": {"agree": 9, "disagree": 0}, "on_each_pair's_order": {"agree": 26, "disagree": 4, "too_close_to_tell": 6}}, "r²SCAN+rVV10 against rev-vdW-DF2": {"on_each_member's_sign": {"agree": 9, "disagree": 0}, "on_each_pair's_order": {"agree": 32, "disagree": 1, "too_close_to_tell": 3}, "mean_difference": 0.202, "mean_absolute_difference_as_percent_of_the_mean_size": 10.6, "mean_absolute_difference_in_changes_between_members_as_percent_of_their_mean_size": 17.7}, "optB88-vdW against rev-vdW-DF2": {"on_each_member's_sign": {"agree": 9, "disagree": 0}, "on_each_pair's_order": {"agree": 35, "disagree": 0, "too_close_to_tell": 1}, "mean_difference": -0.0333, "mean_absolute_difference_as_percent_of_the_mean_size": 2.6, "mean_absolute_difference_in_changes_between_members_as_percent_of_their_mean_size": 10.1}, "RPBE against rev-vdW-DF2": {"on_each_member's_sign": {"agree": 9, "disagree": 0}, "on_each_pair's_order": {"agree": 29, "disagree": 2, "too_close_to_tell": 5}, "mean_difference": 1.4, "mean_absolute_difference_as_percent_of_the_mean_size": 73.4, "mean_absolute_difference_in_changes_between_members_as_percent_of_their_mean_size": 42.3}}}]}